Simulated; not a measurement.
{"formula": "ScP2S6", "space_group": "R3", "property": "Bader charges", "method": {"name": "r²SCAN+rVV10, with Bader's analysis of the density", "program": "our DFT code", "known_error": "In our tests on over 100 crystals, our DFT code's and VASP's mean charges of an element differed by 0.01 e in the median, and by about 0.3 e at most, in perchlorates, where our DFT code's match a calculation with all the electrons."}, "notes": ["A Bader charge is not an oxidation state: in a salt it's usually smaller, and in an alloy it also counts how the atoms share the space.", "Our own script averages the atoms' charges, and gives any maximum of the density on a bond between two like atoms of a non-metal or metalloid to those atoms.", "Electrons between the atoms, as in an electride, count as an atom's unless the density has a maximum there."], "values": {"mean_charges_e": {"Sc": 1.87, "P": 1.43, "S": -0.79}, "mean_basin_volumes_Å3": {"Sc": 10.3, "P": 10.8, "S": 28.6}}, "structure": {"cell": {"a": 6.071, "c": 19.154}, "sites": [["Sc", "3a", 0, 0, 0], ["P", "3a", 0, 0, 0.2731], ["P", "3a", 0, 0, 0.393], ["S", "9b", 0.0184, 0.3389, 0.0857], ["S", "9b", 0.0214, 0.6844, 0.9134]], "relaxed_in": "r²SCAN+rVV10", "starting_structure": "a calculated one from the Alexandria database"}, "ground_state": {"method": "r²SCAN+rVV10", "program": "our DFT code", "energy_above_hull_meV_per_atom": 96, "magnetic_order": "none"}, "run_times": {"this_property": ["Our DFT code, r²SCAN+rVV10 single point with Bader charges (9 atoms, 448 k-points): 18 s on 16 vCPUs (AMD EPYC)."]}}